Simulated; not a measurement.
{"material": "amorphous Si₄₃C₃₆H₂₁ at 2.448 g/cm³", "nominal_atomic_percent": {"C": 36.0, "H": 21.0, "Si": 43.0}, "how_its_cells_were_made": "Learned potentials (NEPs) cooled 6 melts of about 114 atoms (starting temperature 3400 to 3800 K) at 31 to 130 K/ps, at the stated density. Of several coolings of each, the amorphous one of lowest energy was annealed by the learned potential PET-MAD. The amorphous ones were 6 from the NEP fitted to PBEsol. VASP, in r²SCAN+rVV10 without spin, then relaxed each glass's atoms at 0 K. Springs hindered gas molecules from forming while it was hot. The density is an input. So fast a quench leaves far more dangling bonds than a real film has, and the composition may really crystallise or unmix.", "cell": "Number 4 of 6. One cell's values scatter about the glass's.", "atoms_in_the_cell": {"C": 41, "H": 24, "Si": 49}, "structure": {"method": "A learned potential's quench, last relaxed in r²SCAN+rVV10 by our DFT code.", "cubic_cell_side_angstrom": 10.869, "positions_angstrom": {"C": [[2.86, 9.77, 4.76], [3.17, 9.32, 9.09], [7.4, 3.35, 2.26], [10.61, 7.11, 1.47], [9.64, 3.74, 4.41], [8.44, 7.46, 8.92], [4.29, 3.25, 7.4], [7.94, 1.44, 4.77], [0.77, 9.45, 2.58], [0.27, 0.91, 4.63], [8.03, 10.22, 7.07], [6.17, 8.33, 1.97], [9.57, 1.37, 2.18], [8.76, 9.52, 3.87], [2.21, 1.33, 6.51], [4.86, 5.9, 1.85], [5.57, 3.71, 10.38], [6.72, 4.48, 5.23], [7.63, 5.74, 0.42], [0.44, 1.98, 10.8], [10.52, 7.0, 4.85], [7.03, 2.42, 7.61], [9.24, 4.83, 7.24], [6.48, 5.39, 8.12], [2.19, 6.95, 3.44], [5.67, 8.17, 7.4], [1.32, 3.88, 6.07], [7.65, 7.29, 5.89], [0.41, 5.24, 9.87], [0.48, 9.71, 6.94], [6.13, 9.72, 4.69], [9.96, 1.84, 7.16], [8.78, 3.03, 10.13], [4.62, 7.12, 4.63], [0.48, 6.95, 7.78], [3.37, 1.44, 9.49], [3.23, 5.99, 7.7], [5.14, 6.89, 9.92], [4.89, 0.19, 7.01], [8.13, 6.23, 3.1], [10.29, 4.42, 1.45]], "H": [[3.16, 0.11, 2.36], [4.47, 1.0, 4.26], [0.7, 9.14, 10.47], [2.76, 2.48, 3.89], [6.97, 0.22, 2.42], [2.88, 6.82, 7.06], [5.48, 2.13, 5.27], [4.69, 1.49, 0.98], [0.96, 2.89, 2.92], [3.34, 8.77, 6.71], [8.86, 0.24, 10.63], [2.39, 6.97, 10.06], [3.01, 3.15, 0.6], [3.27, 5.09, 10.58], [5.93, 8.71, 0.97], [8.85, 8.17, 9.65], [3.38, 8.34, 0.75], [4.81, 3.01, 6.46], [9.54, 9.52, 0.74], [1.03, 1.87, 0.85], [4.92, 10.34, 0.0], [9.88, 10.63, 8.99], [2.55, 10.58, 0.49], [6.51, 0.21, 9.23]], "Si": [[10.36, 3.14, 2.75], [4.33, 9.38, 7.63], [3.63, 7.9, 10.21], [2.54, 5.49, 2.51], [10.53, 4.91, 5.65], [8.77, 3.0, 8.12], [2.8, 7.81, 4.99], [0.9, 2.41, 7.35], [10.85, 8.86, 0.98], [1.46, 10.73, 5.7], [4.2, 2.5, 0.0], [1.72, 2.29, 4.95], [7.0, 9.56, 3.05], [9.16, 5.92, 1.54], [7.89, 4.46, 3.73], [2.67, 9.69, 2.91], [6.64, 0.54, 7.78], [10.48, 3.71, 10.61], [4.69, 5.36, 0.06], [0.75, 5.65, 0.89], [7.89, 1.74, 2.89], [3.58, 10.68, 10.31], [9.91, 6.16, 8.48], [7.6, 8.36, 7.45], [0.66, 7.86, 6.26], [9.67, 2.0, 5.29], [7.05, 6.44, 9.67], [4.55, 10.66, 5.12], [5.81, 3.67, 8.45], [7.77, 10.47, 5.22], [3.71, 1.52, 7.62], [0.51, 7.55, 3.18], [1.42, 9.93, 8.59], [7.34, 3.83, 0.42], [4.8, 5.16, 4.82], [6.78, 2.65, 5.71], [1.64, 6.06, 8.71], [7.56, 5.5, 6.58], [9.51, 1.46, 0.26], [9.79, 10.79, 7.51], [4.39, 4.15, 2.75], [6.68, 6.53, 1.88], [1.48, 1.46, 9.39], [10.35, 10.74, 3.23], [3.2, 4.52, 6.54], [4.38, 7.65, 2.73], [5.95, 8.01, 5.52], [5.02, 6.54, 8.11], [8.78, 7.51, 4.44]]}}, "density": {"method": "It's an input.", "g_per_cm3": 2.45}, "pressure": {"method": "The static pressure at that density, in r²SCAN+rVV10 by our DFT code.", "known_error": "It was within 1.5 GPa of VASP's in 19 films. It depends on the quench, and isn't a prediction of a deposited film's stress.", "gpa": -5.0}, "thermal_conductivity": {"method": "Calculated by the harmonic theory of Allen and Feldman, in r²SCAN+rVV10 without spin, by our plane-wave PAW DFT code. That relaxed the cell's atoms again at its volume, to 0.003 eV/Å, and found its force constants by perturbation theory, at 500 eV and the k-point (¼, ¼, ¼). They were interpolated to 4×4×4 wavevectors. The long-ranged forces of the Born charges are left out in this cell, where the filled and empty levels at that k-point, which may be a defect's, lie within 0.5 eV, and the levels there are smeared by 0.05 eV. A mode's diffusivity sums its couplings to the others by the heat flux, and we gave that sum's delta function a Gaussian's standard deviation of 1.7 meV, which is four spacings of the lower half of the modes. The modes have Bose–Einstein statistics, and the structure is frozen at every temperature. Anharmonicity, the long free paths of sound waves, any electrons' heat and a film's interfaces are left out.", "known_error": "It failed its check, and can read far too low. For 17 films of silicon nitride, silicon and carbon at room temperature, it gave a median 0.7 of the measured value, and 0.4 to 1.0 for eight in ten. It told them apart no better than one constant does. Hydrogenated silicon came out at a third of the measured value, and a bulk diamond-like carbon at under a tenth. Three carbon films read 0.8 to 1.5 at room temperature, and 0.4 to 0.9 at 100 K.", "cautions": ["Some of these results are doubtful; see the notes after them."], "at_300_k_w_per_m_k": 0.989, "along_x_y_and_z_at_300_k_w_per_m_k": [1.04, 1.05, 0.884], "by_temperature_w_per_m_k": {"100 K": 0.407, "150 K": 0.633, "200 K": 0.794, "250 K": 0.908, "300 K": 0.989, "400 K": 1.09, "500 K": 1.15, "600 K": 1.19}, "notes_on_the_results": {"cautions": ["In this cell, halving or doubling the Gaussian changes the value at 100 K by 17%."]}}, "run_times": ["r²SCAN+rVV10 relaxation, perturbation theory and Allen–Feldman sums in our DFT code (114 atoms): 563 s on 16 vCPUs (AMD EPYC)."]}